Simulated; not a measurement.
{"formula": "LiNdGe", "space_group": "P-62m", "property": "Seebeck coefficient against doping and temperature", "of": {"carriers": "electrons"}, "method": {"name": "Boltzmann equation at a constant relaxation time, on r²SCAN's bands with spin–orbit coupling", "program": "VASP 6.6.1 and BoltzTraP2 26.3.1", "known_error": "In our tests on six undoped semimetals at 300 K, it had the wrong sign in four, and missed the measured coefficients by 9 to 177 μV/K. In later tests with our DFT code on ScAs and WSi₂, whose bands overlap by over 1 eV, it had the right signs, and missed their small coefficients by up to 7 μV/K. In our tests on 18 doped crystals with gaps under 1 eV in r²SCAN, it missed 76 measured coefficients by 24 μV/K in the median, and nine in ten by under 100."}, "notes": ["The bands are VASP's, with its own PAW files, since our DFT code can't give spin–orbit coupling with the PAW files that we made to hold 4f in the core. So their gap without the coupling can differ from the ground state's.", "BoltzTraP2 interpolated the bands from 190 k-points that symmetry leaves distinct, and misses further points near the edges by about 3 meV.", "Each mass is that of one parabolic band with as many electrons and the same conductivity or Seebeck coefficient. Those are of the electrons alone, and count the undoped crystal's own among them.", "The values without an axis are for grains of all orientations side by side.", "While one sign of carrier conducts, the coefficient depends on how the relaxation time changes with energy, and not on its length. The second set of values has scattering in proportion to the density of states, which in doped crystals missed measurements by more, nearly always falling short, and sometimes had the wrong sign. Among undoped semimetals it had the measured sign in CoSi, NbP, NbAs, TaAs and ScAs, but on r²SCAN's bands not in Fe₂VAl.", "Doping only moves the Fermi level in the static crystal's bands, which is crude at 10²¹ per cm³. Phonon drag and polarons are left out, and whether the crystal can be so doped or so heated isn't calculated.", "The remaining notes are on the crystal's structure and ground state.", "Nd is calculated as trivalent, with its 4f electrons held in the core, so their moment and levels are left out. Its PAW file is pslibrary's, regenerated with an added f projector that was set by agreement with VASP."], "caution": "Some of these results are doubtful; see the notes after them.", "structure": {"cell": {"a": 7.316, "c": 4.353}, "sites": [["Li", "3f", 0.2326, 0, 0], ["Nd", "3g", 0.5822, 0, 0.5], ["Ge", "1b", 0, 0, 0.5], ["Ge", "2c", "1/3", "2/3", 0]], "relaxed_in": "r²SCAN", "starting_structure": "a calculated one from the Materials Project"}, "values": {"net_doping_per_cm3": [1e+18, 1e+19, 1e+20, 1e+21], "seebeck_coefficient_microvolt_per_K": {"300 K": [-57, -77, -51, -10], "600 K": [-44, -51, -79, -24], "900 K": [-31, -34, -60, -40]}, "seebeck_coefficient_with_scattering_by_density_of_states_microvolt_per_K": {"300 K": [-61, -50, 0, 14], "600 K": [-52, -49, -19, 17], "900 K": [-44, -42, -28, 22]}, "seebeck_coefficient_by_axis_microvolt_per_K": {"a": {"300 K": [-27, -53, -51, 30], "600 K": [-16, -25, -66, 24], "900 K": [-3, -7, -34, -2]}, "c": {"300 K": [-68, -85, -51, -18], "600 K": [-53, -60, -82, -33], "900 K": [-40, -43, -68, -47]}}, "conductivity_over_relaxation_time_1e18_per_ohm_m_s": {"300 K": [5.2, 6.0, 17, 47], "600 K": [11, 11, 16, 46], "900 K": [16, 16, 19, 43]}, "conductivity_over_relaxation_time_by_axis_1e18_per_ohm_m_s": {"a": {"300 K": [2.1, 2.3, 6.0, 12], "600 K": [4.1, 4.2, 5.8, 11], "900 K": [6.1, 6.1, 6.7, 11]}, "c": {"300 K": [11, 13, 39, 120], "600 K": [23, 24, 37, 110], "900 K": [37, 37, 43, 110]}}, "undoped_seebeck_coefficient_microvolt_per_K": {"300 K": -53, "600 K": -43, "900 K": -30}, "undoped_seebeck_coefficient_with_scattering_by_density_of_states_microvolt_per_K": {"300 K": -62, "600 K": -53, "900 K": -44}, "undoped_seebeck_coefficient_by_axis_microvolt_per_K": {"a": {"300 K": -23, "600 K": -15, "900 K": -3}, "c": {"300 K": -65, "600 K": -52, "900 K": -40}}, "undoped_conductivity_over_relaxation_time_1e18_per_ohm_m_s": {"300 K": 5.2, "600 K": 11, "900 K": 16}, "undoped_conductivity_over_relaxation_time_by_axis_1e18_per_ohm_m_s": {"a": {"300 K": 2.1, "600 K": 4.1, "900 K": 6.1}, "c": {"300 K": 11, "600 K": 23, "900 K": 37}}, "undoped_carriers_of_each_sign_per_cm3": {"300 K": 1.2e+19, "600 K": 4.4e+19, "900 K": 1e+20}, "fermi_level_above_the_conduction_band_bottom_eV": {"300 K": [0.05, 0.06, 0.16, 0.44], "600 K": [0.07, 0.08, 0.14, 0.43], "900 K": [0.1, 0.1, 0.14, 0.42]}, "conductivity_mass_in_electron_masses": {"300 K": [0.086, 0.092, 0.17, 0.6], "600 K": [0.16, 0.16, 0.2, 0.62], "900 K": [0.25, 0.25, 0.28, 0.65]}, "seebeck_mass_in_electron_masses": {"300 K": [0.32, 0.34, 0.38, 0.32], "600 K": [0.4, 0.4, 0.42, 0.4], "900 K": [0.45, 0.45, 0.46, 0.46]}, "highest_power_factor_over_relaxation_time_1e10_W_per_m_K2_s": {"300 K": 6.0, "600 K": 11, "900 K": 13}, "doping_at_that_power_factor_per_cm3": {"300 K": 4e+19, "600 K": 2e+20, "900 K": 3e+20}, "seebeck_coefficient_at_that_power_factor_microvolt_per_K": {"300 K": -79, "600 K": -73, "900 K": -68}, "overlap_of_these_bands_eV": 0.04}, "ground_state": {"method": "r²SCAN", "program": "our DFT code", "energy_above_hull_meV_per_atom": 0, "magnetic_order_without_4f_moments": "none"}, "notes_on_the_results": {"notes": ["The undoped crystal's own electrons and holes change the coefficient by 10 μV/K or more up to 10¹⁹ per cm³ at 300 K, up to 10²⁰ at 600 K and up to 10²⁰ at 900 K, and the second set's often at heavier doping and lower temperature too. Those values hang on the overlap, and on giving electrons and holes the same relaxation time. r²SCAN can close a real gap. In our DFT code and without spin–orbit coupling, HSE06 gives these bands no gap.", "The bands have an overlap of 0.04 eV, against a gap or overlap of under 0.05 eV without spin–orbit coupling. A narrow gap or an overlap can change much with the method, and these results with it. The 4f electrons of Nd are held in the core. That leaves out their moments, which would scatter the carriers, and their levels, which may lie in the gap and trap them.", "Within 0.3 eV of their bottom, the conduction bands have minima at a point near k = (0.15, 0.13, 0) (6 valleys). Here k is in the reciprocal axes of the conventional cell. Valleys with a barrier of under 15 meV between them count as one.", "If the real crystal has a gap, even HSE06 may leave it too narrow or closed, since the structure was relaxed without one, which can move the bonds that set it.", "The undoped values hang on the overlap, and the coefficient above all on the assumption that electrons and holes have the same relaxation time.", "The highest power factor is sought among the dopings of 10¹⁷ to 10²¹ per cm³ that give the coefficient the carriers' own sign, and leave the Fermi level within 0.5 eV of the overlap. At 300, 600 and 900 K its coefficient is under 100 μV/K in size, so the carriers' own conduction of heat would leave a poor thermoelectric.", "The remaining notes are on the crystal's structure and ground state.", "The ground state's bands, in r²SCAN, touch or overlap only slightly, and that functional can close a real gap."]}, "run_times": {"this_property": ["VASP, r²SCAN single point, 3 runs (9 atoms): from 93 s (45 k-points, light settings) to 4.7 min (324 k-points) on 4 vCPUs (AMD EPYC), summing to 9.0 min.", "VASP, r²SCAN single point with band energies (9 atoms, 243 k-points, bands at 321 k-points): 7.0 min on 16 vCPUs (Intel Xeon).", "VASP, r²SCAN+SOC single point with band energies, 4 runs (9 atoms, 360 k-points): from 19 min (bands at 25 k-points) to 37 min (bands at 74 k-points) on 16 vCPUs (Intel Xeon), summing to 1.9 h.", "BoltzTraP2, band interpolation and Boltzmann transport (9 atoms, 18 bands, 190 irreducible k-points): 22 s on 4 vCPUs (AMD EPYC).", "BoltzTraP2, band interpolation and search for valleys (9 atoms, 18 bands, 190 irreducible k-points): 16 s on 4 vCPUs (AMD EPYC).", "Together these used 32 vCPU-hours."]}}